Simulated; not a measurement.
{"material": "amorphous In₄₇Zn₃₀Zr₂₃ oxide", "nominal_atomic_percent": {"In": 19.07, "O": 59.43, "Zn": 12.17, "Zr": 9.33}, "how_its_cells_were_made": "The learned potential PET-MAD-S 1.6 cooled 6 melts of about 98 atoms (starting temperature 3400 to 4100 K) at 78 to 250 K/ps, with its pressure corrected to DFT's, to 45% of their starting temperature, and then to 300 K in a few ps. VASP, in r²SCAN+rVV10 without spin, then relaxed each glass's atoms and volume at 0 K. Springs kept the hot anions from pairing. So fast a quench leaves more disorder than a real glass has, and the composition may really crystallise or unmix.", "cell": "Number 2 of 6. One cell's values scatter about the glass's.", "atoms_in_the_cell": {"In": 20, "O": 60, "Zn": 12, "Zr": 9}, "structure": {"method": "A learned potential's quench, last relaxed in r²SCAN+rVV10 by our DFT code.", "cubic_cell_side_angstrom": 10.843, "positions_angstrom": {"In": [[7.42, 1.59, 4.14], [10.62, 10.17, 4.46], [10.43, 1.94, 2.45], [3.11, 0.99, 9.01], [9.72, 3.95, 4.68], [7.7, 6.47, 6.65], [8.75, 7.15, 3.63], [5.94, 9.26, 4.02], [9.78, 2.51, 10.25], [1.23, 4.0, 8.03], [7.38, 3.71, 1.6], [5.4, 0.57, 0.95], [9.79, 1.68, 7.14], [0.25, 8.1, 1.54], [1.15, 6.98, 9.09], [6.41, 5.79, 9.34], [3.68, 5.03, 10.67], [3.36, 8.69, 0.2], [2.59, 10.69, 2.71], [4.3, 4.14, 6.65]], "O": [[7.16, 8.37, 2.44], [1.02, 1.03, 3.65], [6.09, 5.19, 5.88], [6.46, 1.93, 8.37], [9.75, 8.92, 2.92], [4.81, 6.42, 3.08], [6.98, 10.12, 0.05], [6.77, 2.11, 0.29], [7.47, 8.05, 5.19], [6.86, 10.18, 7.97], [9.44, 5.89, 5.28], [0.22, 8.92, 8.97], [1.28, 0.15, 6.28], [1.12, 0.93, 9.31], [4.09, 10.53, 10.42], [1.42, 9.95, 0.89], [0.35, 3.91, 3.12], [9.62, 0.77, 0.85], [9.1, 0.42, 3.44], [5.43, 2.47, 6.06], [10.23, 3.25, 8.42], [5.95, 4.84, 0.49], [3.72, 2.58, 10.26], [1.93, 8.24, 6.67], [9.26, 4.15, 0.57], [1.73, 5.01, 9.83], [7.33, 7.21, 10.59], [8.45, 7.89, 8.05], [10.35, 6.3, 2.43], [6.05, 3.13, 3.3], [2.72, 2.67, 7.37], [3.72, 1.47, 2.02], [0.62, 2.76, 0.72], [7.75, 4.9, 8.06], [0.41, 5.87, 7.48], [10.36, 8.37, 5.58], [4.29, 8.43, 5.23], [8.38, 2.63, 5.82], [4.25, 9.23, 2.41], [3.0, 7.88, 9.11], [2.24, 7.43, 1.56], [9.31, 0.77, 9.09], [0.33, 2.94, 5.88], [8.7, 2.99, 3.09], [1.77, 9.15, 3.91], [7.42, 5.64, 2.73], [10.71, 6.67, 10.7], [2.49, 4.53, 1.53], [9.55, 10.66, 6.33], [3.18, 3.46, 4.71], [9.5, 9.05, 0.33], [3.14, 5.82, 6.87], [5.71, 7.41, 8.1], [6.59, 10.81, 5.29], [3.9, 10.66, 7.44], [6.58, 0.18, 2.64], [1.92, 6.26, 4.26], [4.8, 4.55, 8.83], [4.59, 6.96, 0.22], [3.56, 0.63, 4.65]], "Zn": [[8.15, 9.36, 6.66], [7.04, 3.46, 6.99], [9.17, 7.59, 9.84], [6.78, 8.73, 9.27], [5.95, 5.01, 4.0], [2.2, 4.5, 3.46], [5.59, 2.96, 9.79], [4.46, 2.21, 3.79], [0.27, 9.55, 7.19], [2.53, 2.57, 0.95], [2.86, 9.86, 5.7], [7.43, 0.61, 9.52]], "Zr": [[8.34, 10.1, 1.75], [0.27, 4.94, 1.12], [10.82, 10.48, 10.25], [0.71, 6.85, 5.78], [6.18, 6.82, 1.48], [3.19, 7.58, 3.38], [5.65, 0.62, 6.94], [2.02, 1.85, 5.49], [3.88, 7.58, 7.25]]}}, "density": {"method": "The volume that VASP's r²SCAN+rVV10 gave after the learned potential's quench.", "known_error": "It was 4% from the measured density (root mean square) in 45 oxide glasses and dense films.", "g_per_cm3": 6.33}, "thermal_conductivity": {"method": "Calculated by the harmonic theory of Allen and Feldman, in r²SCAN+rVV10 without spin, by our plane-wave PAW DFT code. That relaxed the cell's atoms again at its volume, to 0.003 eV/Å, and found its force constants by perturbation theory, at 500 eV and Γ. They were interpolated to 4×4×4 wavevectors, with the long-ranged forces of the Born charges. A mode's diffusivity sums its couplings to the others by the heat flux, and we gave that sum's delta function a Gaussian's standard deviation of 0.98 meV, which is four spacings of the lower half of the modes. The modes have Bose–Einstein statistics, and the structure is frozen at every temperature. Anharmonicity, the long free paths of sound waves, any electrons' heat and a film's interfaces are left out.", "known_error": "It usually reads low, and it failed its check on films. For about 55 bulk oxide glasses at room temperature, it gave a median 0.8 of the measured value, and 0.65 to 1.1 for eight in ten. About a quarter of those were measured as diffusivities, which we multiplied by our own heat capacities. For 19 oxide and nitride films the median was 0.8 too, but that range was 0.5 to 1.6, and it predicted the changes between one laboratory's films no better than assuming none. In–Zn and In–Ga–Zn oxides read 0.45 to 0.75, and no oxide of Hf or Zr could be checked. Other temperatures are nearly unchecked, and the cold values can be much lower still, as Si₃N₄'s was at 100 K.", "cautions": ["Some of these results are doubtful; see the notes after them."], "at_300_k_w_per_m_k": 0.927, "along_x_y_and_z_at_300_k_w_per_m_k": [0.896, 0.964, 0.922], "by_temperature_w_per_m_k": {"100 K": 0.503, "150 K": 0.673, "200 K": 0.792, "250 K": 0.872, "300 K": 0.927, "400 K": 0.993, "500 K": 1.03, "600 K": 1.05}, "notes_on_the_results": {"cautions": ["In this cell, the Bragg reflections are near or over our limit for a glass, so there may be some crystalline order."]}}, "dielectric_response": {"method": "Perturbation theory in r²SCAN+rVV10 by our DFT code, on a shifted 2×2×2 mesh, with the ions' part from the harmonic modes at Γ. One soft mode can dominate that part in a cell.", "known_error": "These weren't themselves checked against measurements. In 356 oxide cells both constants were a median 2% above those of a method in VASP, whose static constant erred by about 25% against measured oxides. That one was 1.6 to 1.8 times too high for five of nine films with much La or Zr, and only 0.4 to 0.6 of the four highest measured constants, those of Nb₂O₅, SrTa₂O₆, LaLuO₃ and a bismuth borate.", "electronic_dielectric_constant": 4.44, "static_dielectric_constant": 19.0, "mean_born_charges_e": {"In": 3.32, "O": -2.29, "Zn": 2.2, "Zr": 4.98}}, "notes_on_the_results": {"remarks": ["2 of the 6 melts showed Bragg peaks at first, and ended amorphous only when cooled again, faster."]}, "run_times": ["r²SCAN+rVV10 relaxation, perturbation theory with a field and Allen–Feldman sums in our DFT code (101 atoms): 620 s on 16 vCPUs (AMD EPYC)."]}